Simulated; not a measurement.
{"fragment": "CH3CH2O", "formula": "C2H5O", "covered_by": "hfac*, 2 in the cell, or 1.3 a nm²", "abbreviations": {"hfac": "hexafluoroacetylacetonate, C5HO2F6"}, "face": "Ru(0001)", "about": "Part of a network of reactions for the thermal atomic layer deposition of Ru on itself. The slab was cut from the crystal at rev-vdW-DF2's lattice (a = 2.711, c = 4.276 Å), and is 6.4 Å thick, with its lowest 50% of atoms held. In rev-vdW-DF2's tests of this slab with Cl, CO and an adatom, a finer k-mesh than the energies' moved an energy of adsorption by up to 0.01 eV (0.5%), a wider cell (where the site was the same) by 0.01 eV (0.6%), and more held layers by 0.07 eV (3.3%), where the percentages are of those energies' mean size.", "method": "Plane-wave PAW DFT in our DFT code. rev-vdW-DF2 made the structures and vibrations, from starts that learned potentials proposed, and r²SCAN+rVV10, optB88-vdW and RPBE are single points on those structures. optB88-vdW is close kin to rev-vdW-DF2, so their agreement shows little. RPBE has no dispersion, so it binds large fragments too weakly, to the slab and to each other. A star marks what is adsorbed. Energies are electronic, with no zero-point energy unless they say so. PET-MAD ran with D3 dispersion. The slab is Ru100, with its lowest 50 atoms held, in a cell of 1.59 nm² by 25 Å, with a dipole correction. Its k-mesh is 2×2 shifted for structures and 3×3 shifted for energies, which are extrapolated from a Gaussian smearing of 0.2 eV. Each energy had a search for lower electronic states. rev-vdW-DF2's also tested for a magnet, and the other methods have spin only where it found one. In a bond or a structure the slab's atoms are marked (s) and the layer's (l), and z is from the slab's highest atom under the layer alone. Atoms count as bonded within 1.22 times the sum of their covalent radii plus 0.1 Å, and hollows of different stacking aren't told apart. Wavenumbers are with the slab held still, so by the reduced mass the stretch of a bond to one of its atoms is too low, by up to about half where that atom is much the lighter. The layer is held still too, so the stretch of a heavy atom's bond to one of its light atoms can be several times too low. The layer's copies are spectators, and whatever the equation names is added to them. Every structure has that same count, which stay whole on the slab but are arranged anew, and its energy is taken against the layer alone, as its own search arranged it, which needn't be the lowest way. What is added can squeeze the spectators into the rest of a small cell, which can cost more than on a wide face at this coverage. Only a metal atom that is added, bare or in a complex, may bond to spectators, and not if one of its ligands is their like. Any other bond to one counts as another species, and so as another step. Whether such a layer would form, or last at a process's temperature, isn't tested here.", "the_layer_alone_in_rev-vdW-DF2": {"copies_by_their_bonds": {"C to 1 Ru (×2); C to 2 Ru; O to 2 Ru (×2)": 2}}, "known_errors": ["Against 9 binding energies of H, O and small molecules on Ru, Rh and Ir, derived from measurements, the mean absolute error was 0.33 eV (29% of the mean size) in rev-vdW-DF2, 0.49 (43%) in r²SCAN+rVV10, 0.33 (29%) in optB88-vdW and 0.29 (25%) in RPBE. In rev-vdW-DF2, all of them were too strong. RPBE's error is mostly that of NH₃ and two alkanes, which it binds too weakly or not at all. In rev-vdW-DF2, 7 differences between them of over 0.2 eV (0.61 on average) were 25% off, and 100% had the right sign. So rev-vdW-DF2 missed our pass mark (0.2 eV and 25%, with differences under 50% off and 85% right in sign). Trends between faces are barely tested. No measured case had a halogen, a precursor or a large ligand, or was on Mo or a compound.", "That check is of clean faces. Among spectators only two values were checked, water's binding among O on Ru and CO's barrier to burning among O on Rh (with 0.44 of a layer, against the measured 0.5), and the mean absolute error was 0.18 eV (20% of the mean size) in rev-vdW-DF2, 0.33 (37%) in r²SCAN+rVV10, 0.18 (21%) in optB88-vdW and 0.27 (30%) in RPBE. These are too few for a pass.", "A lower arrangement may exist. A fragment that is no step's reactant has seldom had such a start.", "Of 161 random states and tops on covered faces, a search twice as long from another seed found one lower by over 0.1 eV for 29 (18%), by 1.12 eV at most, and only a higher one for 25. It found one for 1 of the 2 that had none.", "In 14 random cases with no spin in the narrower cells, VASP's r²SCAN+rVV10 gave the saddles' heights over their two ends within 0.008 eV of this program's on average (1.0% of their mean size), and 0.04 eV at worst."], "search": "The learned potential PET-MAD relaxed 73 starts, and then 32 changes to the lowest. Some were set aside, as it broke up (2 starts); it bonded to a spectator (1 start). Another learned potential relaxed the lowest again. DFT relaxed 4 of the proposed structures.", "reaction": "2 CH4(g) + H2O(g) → CH3CH2O* + 2.5 H2(g)", "its_energy_eV": {"covered": {"rev-vdW-DF2": 0.48, "r²SCAN+rVV10": 0.56, "optB88-vdW": 0.37, "RPBE": 1.66, "range": "1.29 eV, 168% of their mean size (0.19 eV without RPBE)", "signs": "agree"}, "clean": {"rev-vdW-DF2": 0.7, "r²SCAN+rVV10": 0.72, "optB88-vdW": 0.62, "RPBE": 1.83}}, "rise_from_the_clean_face_eV": {"rev-vdW-DF2": -0.22, "r²SCAN+rVV10": -0.16, "optB88-vdW": -0.26, "RPBE": -0.18, "range": "0.10 eV, 49% of their mean size (0.10 eV without RPBE)", "signs": "agree"}, "in_rev-vdW-DF2": {"bonded": "O to 3 Ru", "bonded_on_the_clean_face": "O to 3 Ru", "bonds_to_the_slab_Å": {"O8–Ru(s)": [2.14, 2.17, 2.18]}, "own_bonds_Å": {"C1–H2": 1.1, "C1–H3": 1.1, "C1–H4": 1.1, "C1–C5": 1.51, "C5–H6": 1.1, "C5–H7": 1.1, "C5–O8": 1.45}, "bader_charge_e": -0.42, "bader_charges_e": {"C1": 0.02, "H2": 0.01, "H3": 0.02, "H4": 0.01, "C5": 0.44, "H6": 0.04, "H7": 0.05, "O8": -1.01}, "work_function_eV": {"the_layer_alone": 5.59, "with_it": 5.3}, "wavenumbers_cm-1": "34 59 101 193 228 292 318 490 789 856 983 1069 1120 1247 1328 1355 1425 1428 1445 2931 2939 2977 3006 3015", "to_the_nearest_spectators_Å": ["H7–O(l) 2.77", "H6–O(l) 3.04"], "structure_Å": "C1 0.00 0.00 3.46; H2 0.18 -1.06 3.22; H3 -0.04 0.11 4.55; H4 0.84 0.60 3.08; C5 -1.30 0.48 2.86; H6 -2.17 -0.10 3.21; H7 -1.48 1.55 3.06; O8 -1.27 0.33 1.41; Ru(s) 0.10 1.02 -0.12; Ru(s) -1.24 -1.26 -0.08; Ru(s) -2.55 1.04 -0.16; O(l) -2.65 3.61 1.64; O(l) -4.77 -0.19 1.64"}, "notes": ["Some of the clean face's values are from a cell of another width."], "run_times": ["a search for a fragment's layers with the learned potential PET-MAD (212 atoms): 6,185 s on 16 vCPUs (AMD EPYC).", "anneals by molecular dynamics, and relaxations with a learned potential, and not DFT (128 atoms): 89 s on one shared H100.", "relaxations with a learned potential, and not DFT, 2 runs (128 to 136 atoms): 2 s each on one shared H100.", "rev-vdW-DF2 relaxation of a slab in our DFT code, 8 runs (128 to 136 atoms): 179 to 597 s each on 16 vCPUs (AMD EPYC, Intel Xeon).", "a run of our DFT code that needed more memory (128 atoms): 363 s on 16 vCPUs (AMD EPYC).", "rev-vdW-DF2 single point on a slab in our DFT code, with a search for lower electronic states (128 atoms): 447 s on 32 vCPUs (AMD EPYC).", "a search for a fragment's poses with the learned potential PET-MAD (108 atoms): 538 s on 16 vCPUs (AMD EPYC).", "a search for a fragment's poses among spectators with the learned potential PET-MAD (136 atoms): 617 s on 16 vCPUs (AMD EPYC).", "rev-vdW-DF2 single point on a slab in our DFT code, with a search for lower electronic states, 3 runs (128 to 136 atoms): 69 to 1,085 s each on 16 vCPUs (AMD EPYC).", "r²SCAN+rVV10 single point on a slab in our DFT code, with a search for lower electronic states, 2 runs (128 to 136 atoms): 525 to 574 s each on 16 vCPUs (AMD EPYC, Intel Xeon).", "optB88-vdW single point on a slab in our DFT code, with a search for lower electronic states, 2 runs (128 to 136 atoms): 141 to 339 s each on 16 vCPUs (AMD EPYC, Intel Xeon).", "RPBE single point on a slab in our DFT code, with a search for lower electronic states, 2 runs (128 to 136 atoms): 119 to 223 s each on 16 vCPUs (AMD EPYC, Intel Xeon).", "rev-vdW-DF2 force constants of an adsorbate by finite differences in our DFT code, 2 runs (136 atoms): 1,355 to 1,575 s each on 16 vCPUs (Intel Xeon)."]}